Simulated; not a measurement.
{"formula": "RbCaMnI5", "space_group": "C2/c", "property": "orbital make-up of the electronic states", "method": {"name": "r²SCAN+U+rVV10 (U = 1.7 eV on Mn), with Löwdin's projections of the states", "program": "our DFT code", "known_error": "In our tests on eleven compounds of Cr to Ni, VASP's U, which acts on other orbitals than our DFT code's, gave the d states 1 to 9 points more of the valence edge, in one made the lowest empty state another band's, and moved the d states' centre up by up to 0.4 eV and the anion's p down by up to 0.6 in the five where those were compared, while another choice of orbitals often changes a share by 10 to 60% of itself."}, "notes": ["Our DFT code projects the states on free atoms' orbitals, made orthogonal by Löwdin's method, and our own script averages over energy, so counts and shares are approximate.", "A shell's centre is the mean energy of the middle 80% of its filled states, over all its element's atoms, and its marks are the means around their 10% and 90% points. Its count includes its share of the bonds, so a formally empty shell has one too.", "Energies are from the valence-band top, and states are counted down to −12 eV, or −17 for Rb 4p and I 5p. A shell may have gaps between its marks, so its centre is a mean and needn't be a level. Weight in a distant band can pull a mark far out, and the centre too.", "The U lowers the filled states of the shell that it acts on and raises the empty ones, so these figures depend on its size.", "The shares of the highest filled and the lowest empty state are means over any states that are degenerate with them. Those within 0.3 eV can differ, since a flatter band nearby can outweigh that state.", "The rest of the states lies in shells that aren't named, such as most elements' outer s, or in no orbital, as between the atoms. Most metals' empty p shells aren't projected on, so their neighbours' counts and shares take in part of that weight.", "The empty d shell of Ca is projected on for the shares, and not for the counts.", "The d shell of Ca is wide enough to take in part of the neighbours' states, so its weight in the filled states can be too high.", "These states are calculated without spin–orbit coupling, which would split I 5p and Rb 4p.", "The remaining notes are on the crystal's structure and ground state.", "In our tests on five chlorides and bromides, the gap in r²SCAN with a U was up to 1.5 eV too narrow.", "With spin–orbit coupling a gap in r²SCAN+U+rVV10 is usually too narrow, so it needn't be nearer the real one than the gap without.", "r²SCAN+U+rVV10 can choose the wrong magnetic order, or give one to a crystal that really has none."], "caution": "The crystal's structure or ground state is in some doubt; see the notes after the results.", "structure": {"cell": {"a": 10.158, "b": 13.486, "c": 10.994, "beta": 112.45}, "sites": [["Rb", "4e", 0, 0.3555, 0.25], ["Ca", "4a", 0, 0, 0], ["Mn", "4e", 0, 0.6831, 0.25], ["I", "4e", 0, 0.0898, 0.25], ["I", "8f", 0.1279, 0.2083, 0.619], ["I", "8f", 0.1833, 0.4292, 0.9513]], "relaxed_in": "r²SCAN+U+rVV10 (U = 1.7 eV on Mn)", "starting_structure": "a calculated one from the Alexandria database"}, "values": {"filled_shells": {"Rb 4p": {"electrons_per_atom": 6.0, "centre_eV": -9.85, "lower_mark_eV": -9.9, "upper_mark_eV": -9.8}, "Mn 3d": {"electrons_per_atom": 5.3, "centre_eV": -3.52, "lower_mark_eV": -3.8, "upper_mark_eV": -1.3}, "I 5p": {"electrons_per_atom": 5.7, "centre_eV": -1.2, "lower_mark_eV": -2.5, "upper_mark_eV": -0.3}}, "shares_within_0.3_eV_of_the_valence_band_top_percent": {"I 5p": 93, "Mn 3d": 4, "Ca 3d": 1, "the rest": 1}, "shares_within_0.3_eV_of_the_conduction_band_bottom_percent": {"Mn 3d": 82, "I 5p": 4, "Ca 3d": 4, "the rest": 10}, "shares_of_the_highest_filled_state_percent": {"I 5p": 94, "Mn 3d": 5, "the rest": 1}, "shares_of_the_lowest_empty_state_percent": {"Mn 3d": 75, "Ca 3d": 10, "I 5p": 2, "the rest": 13}}, "ground_state": {"method": "r²SCAN+U+rVV10", "program": "our DFT code", "energy_above_hull_meV_per_atom": 57, "magnetic_order": "antiferromagnetic", "kind_of_order_is_decided_in_this_method": false}, "notes_on_the_results": {"notes": ["The highest energy at which Rb 4p holds most of the states is −9.81 eV, and the next band begins 5.95 eV above that.", "The remaining notes are on the crystal's structure and ground state.", "The magnetic order is undecided, since the lowest states are too close to rank with confidence.", "The gap depends on the order: in r²SCAN+U+rVV10 and on the same k-points, another state, with a net moment of 5.0 μB per formula unit, has a gap that is 0.18 eV narrower.", "The ground state's band edges weren't searched for again with spin–orbit coupling, so its gap with that may be too wide."]}, "run_times": {"this_property": ["Our DFT code, r²SCAN+U+rVV10 single point with density of states, 2 runs (32 atoms, 3×3×3 k-mesh, 180-point k-mesh for the density of states, spin-polarised): 7.4 to 8.5 min each on 16 vCPUs (Intel Xeon).", "Of these, the runs added for the analysis of the shells (methods run: r²SCAN+U+rVV10) used 2.0 vCPU-hours.", "Of these, the runs added for the analysis of the band edges (methods run: r²SCAN+U+rVV10) used 2.3 vCPU-hours.", "A calculation may also rest on runs that weren't added for it."]}}